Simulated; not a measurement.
{"formula": "CrTiVO6", "space_group": "P4_2nm", "property": "Bader charges", "method": {"name": "r²SCAN+U (U = 1 eV on Cr, 1.4 eV on Ti and 1 eV on V), with Bader's analysis of the density", "program": "our DFT code", "known_error": "In our tests on over 100 crystals, our DFT code's and VASP's mean charges of an element differed by 0.01 e in the median, and by about 0.3 e at most, in perchlorates, where our DFT code's match a calculation with all the electrons."}, "notes": ["A Bader charge is not an oxidation state: in a salt it's usually smaller, and in an alloy it also counts how the atoms share the space.", "Our own script averages the atoms' charges, and gives any maximum of the density on a bond between two like atoms of a non-metal or metalloid to those atoms.", "The remaining notes are on the crystal's structure and ground state.", "In our tests on oxides, the gap in r²SCAN with a U missed measured ones by 0.5 eV on average, and was about as often too wide as too narrow.", "r²SCAN+U can choose the wrong magnetic order, or give one to a crystal that really has none."], "structure": {"cell": {"a": 4.545, "c": 8.716}, "sites": [["Cr", "2a", 0, 0, 0], ["Ti", "2a", 0, 0, 0.3275], ["V", "2a", 0, 0, 0.6636], ["O", "4c", 0.1932, 0.1932, 0.511], ["O", "4c", 0.1927, 0.1927, 0.8279], ["O", "4c", 0.2019, 0.2019, 0.1706]], "relaxed_in": "r²SCAN+U (U = 1 eV on Cr, 1.4 eV on Ti and 1 eV on V)", "starting_structure": "a calculated one from the Alexandria database"}, "values": {"mean_charges_e": {"Cr": 1.94, "Ti": 2.4, "V": 2.41, "O": -1.13}, "mean_basin_volumes_Å3": {"Cr": 7.5, "Ti": 6.8, "V": 6.2, "O": 11.6}}, "ground_state": {"method": "r²SCAN+U", "program": "our DFT code", "energy_above_hull_meV_per_atom": 52, "magnetic_order": "ferromagnetic"}, "run_times": {"this_property": ["Our DFT code, r²SCAN+U single point with Bader charges (18 atoms, 256 k-points, spin-polarised): 22 s on 16 vCPUs (AMD EPYC)."]}}